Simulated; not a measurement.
{"formula": "KIrV2O8", "space_group": "C2/m", "property": "Mössbauer parameters", "of": {"nucleus": "193Ir"}, "method": {"name": "r²SCAN", "program": "dft", "known_error": "These runs use the DFT code's usual PAW data, as the ground state did."}, "notes": ["The hyperfine field rests on the calculated magnetic order, leaves out its orbital and dipolar parts, which can be as large, and isn't given as a value. It has hardly been tested at this nucleus, and may be several times off.", "Spin–orbit coupling is left out, which can move the gradients at and beside Ir. In our tests it moved some heavy elements' by next to nothing, and Bi's in Bi₂Se₃ by over half.", "The gradients are those of the magnetic state, whose order, uneven filling of the orbitals or slight distortion can give a site a gradient or an asymmetry that the structure's symmetry forbids.", "The gradient at Ir depends on how its open d shell is filled, which spin–orbit coupling, left out here, can change. In our tests on four salts of Fe with nearly degenerate d orbitals, the splittings were mostly 1.6 to 3 times too large.", "The remaining notes are on the crystal's structure and ground state.", "Without a U, r²SCAN can turn an insulating oxide or halide with moments into a metal.", "The magnetic orders were compared without spin–orbit coupling, which is strong on Ir, and can change which is lowest.", "r²SCAN can give a metal moments that are too large, or that the real one lacks, and can choose the wrong order."], "caution": "The crystal's structure or ground state is in some doubt; see the notes after the results.", "values": {"sites": {"Ir": {"isomer_shift_mm_per_s": 0.03, "quadrupole_splitting_mm_per_s": -1.96, "Vzz_1e21_V_per_m2": -11.9, "asymmetry": 0.66, "Vzz_axis": "along a (towards a neighbouring O)", "contact_hyperfine_field_T": null}}}, "structure": {"cell": {"a": 8.755, "b": 5.616, "c": 7.655, "beta": 93.62}, "sites": [["K", "2a", 0, 0, 0], ["Ir", "2c", 0, 0, 0.5], ["V", "4i", 0.369, 0, 0.7045], ["O", "4i", 0.2195, 0, 0.5494], ["O", "4i", 0.3128, 0, 0.9011], ["O", "8j", 0.0214, 0.2387, 0.3231]], "relaxed_in": "r²SCAN", "starting_structure": "a calculated one from the Alexandria database"}, "ground_state": {"method": "r²SCAN", "program": "dft", "energy_above_hull_meV_per_atom": 47, "magnetic_order": "ferromagnetic", "kind_of_order_is_decided_in_this_method": false}, "notes_on_the_results": {"notes": ["The parameters are for atoms at rest. Velocities are for the γ ray of 73 keV. The splitting has the sign of eQVzz, for the ground level's tabulated quadrupole moment Q of +751 mb (Stone, IAEA, INDC(NDS)-0833, 2021).", "At Ir the calculation gives a contact hyperfine field of −61.2 T, counted as positive along the crystal's net spin moment.", "By Löwdin's projections in the DFT code, Ir's d orbitals hold 6.64 electrons, and dxy + dx²−y² − (dxz + dyz)/2 − dz² is −0.20, with z along the axis of Vzz. These counts move charge from anions to cations, so they compare only between sites with like neighbours, and to about 0.03 electron. A positive imbalance makes Vzz more positive, but uneven p orbitals, which aren't counted, often outweigh it.", "The isomer shift is against Ir metal, from the density at the nucleus by a straight line that is fitted to the measured shifts of 7 sites. So few sites make the known error itself unsure, and five of them are complex ions, which we calculated in salts of our own choice.", "The remaining notes are on the crystal's structure and ground state.", "The magnetic order is undecided, since the lowest states are too close to rank with confidence."]}, "run_times": {"this_property": ["r²SCAN single point with electric field gradients (12 atoms, 1,008 k-points, spin-polarised): 93 s on 16 vCPUs (Intel Xeon).", "r²SCAN single point with electric field gradients on a coarser k-mesh as a check (12 atoms, 480 k-points, spin-polarised): 2.9 min on 4 vCPUs (Intel Xeon).", "r²SCAN single point (12 atoms, 480 k-points, spin-polarised): 26 s on 16 vCPUs (AMD EPYC).", "Together these used 43 vCPU-minutes."]}}